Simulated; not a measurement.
{"formula": "NiIrF6", "space_group": "P-31c", "property": "surface energy and band edges", "of": {"face": "(0 0 0 1)", "terminations": ["Ni, with 3 F at 1.15 Å beneath it as cut", "3 F, with Ir at 1.14 Å beneath it as cut"]}, "method": {"name": "r²SCAN on a slab, with HSE06 for the band edges that are marked so", "program": "dft", "known_error": "Magnets with a gap are untested, and on ten faces of other crystals ionisation energies were on average 0.8 eV too low in r²SCAN and 0.4 eV off in HSE06, and up to 1.7 and 1.1 too low."}, "notes": ["The slab was started in the crystal's magnetic order, and no other was tried at the face.", "The band edges given are the crystal's own.", "The surface stress is rough: in our test on one face of a metal, it went from 0.8 to 1.9 N/m with the mesh and the thickness.", "The moments are sizes, for each element's outermost atoms, however deep those lie. Each is within a sphere whose radius is about 0.4 of its atom's shortest bond, so a change in that bond at the face changes the value by that alone.", "The cut breaks 14.7 Ni–F (1.99 Å) bonds per nm², for the two new faces together.", "The slab's two sides differ, so its energy and stress are their means, and any pair of numbers is in the order of the terminations.", "The slab's atoms weren't shaken in DFT, so any distortion that orders the orbitals at the face may have been missed. In our tests with a U on six faces whose ions have a choice of orbitals, shaking lowered two surface energies, by 12 and 23%.", "Spin–orbit coupling is left out, which can narrow the gap, and move a band edge by tenths of an eV if that has Ir character.", "The slab is bare and stoichiometric. A learned potential (PET-OMat) chose its cut and starting positions, from which r²SCAN relaxed it, with its middle held. A reconstruction may have been missed.", "The remaining notes are on the crystal's structure and ground state.", "r²SCAN can choose the wrong magnetic order, or give one to a crystal that really has none."], "caution": "Some of these results are doubtful; see the notes after them.", "structure": {"cell": {"a": 4.863, "c": 9.175}, "sites": [["Ni", "2c", "1/3", "2/3", 0.25], ["Ir", "2b", 0, 0, 0], ["F", "12i", 0.0058, 0.3274, 0.1247]], "relaxed_in": "r²SCAN", "starting_structure": "a calculated one from the Alexandria database", "slab": {"atoms": 48, "thickness_A": 27.5, "surface_cell": {"a": 4.86, "b": 4.86, "gamma": 120.0}}}, "values": {"mean_surface_energy_J_per_m2": 0.8, "ionisation_energy_eV": [8.01, 8.46], "electron_affinity_eV": [7.58, 8.03], "ionisation_energy_hse06_eV": [10.55, 9.87], "electron_affinity_hse06_eV": [8.52, 7.84], "work_function_eV": [7.78, 8.23], "mean_tensile_surface_stress_averaged_over_directions_N_per_m": -2.4, "outer_atoms_move_out_from_slab_middle_A": [{"Ni": -2.08}, {"F": -0.06}], "moment_within_spheres_of_topmost_atoms_μB": [{"Ni": 1.69, "Ir": 0.07}, {"Ni": 1.74, "Ir": 0.85}], "their_moment_within_spheres_in_the_crystal_μB": [{"Ni": 1.73, "Ir": 0.53}, {"Ni": 1.73, "Ir": 0.53}]}, "ground_state": {"method": "r²SCAN", "program": "dft", "energy_above_hull_meV_per_atom": 10, "magnetic_order": "ferromagnetic"}, "notes_on_the_results": {"notes": ["Those differ slightly, which adds to the error of any difference between the runs, and can by itself fail a check.", "Relaxing forms new Ni–F bonds of 2.05 Å in place of severed ones.", "It moves Ni atoms by up to 2.1 Å, so the values are of a face that has rearranged, and may no longer end as it was cut.", "The slab has no gap. That may be because its faces have states of their own or charge passes between them, but also because its d or f electrons have filled other orbitals than in the crystal, so all its values are doubtful.", "HSE06 was run on a mesh that is coarse for a slab with no gap, so its band edges are less sure.", "HSE06 changes the step in potential across the face by 1.4 eV, far more than usual, so its band edges are less sure.", "In r²SCAN+U (U = 2.4 eV on Ni) the crystal has a gap of 0.47 eV. Here it's relaxed and cut without the U, which our slabs keep only for closed shells, or for magnets with a clear gap. The slab's d or f electrons may still have settled in other orbitals than the crystal's, which isn't checked directly.", "Another cut of this face gives 0.67 J/m².", "The remaining notes are on the crystal's structure and ground state.", "The crystal lies 10 meV per atom above another structure of this formula, one built by analogy with a form of NiRhF₆, in space group R-3.", "Without a U, the gap in r²SCAN of a compound with moments on an open d shell can be several times too narrow.", "The ground state leaves out spin–orbit coupling, which is strong on Ir, and can change or remove the moments, and with them the order and any gap.", "A further run with spin–orbit coupling ended with markedly other moments than the ground state's, which may or may not be the coupling's doing."]}, "run_times": {"this_property": ["The learned potential PET-OMat, first guess at the structure, which DFT may not use (16 atoms): 10 s on 4 vCPUs (Intel Xeon).", "The learned potential PET-OMat, screening and relaxations of candidate slabs, 4 runs: from 77 s (at most 96 atoms, 1 face) to 4.1 min (at most 96 atoms, 12 faces) on 16 vCPUs, summing to 9.8 min.", "r²SCAN relaxation in a fixed cell, 10 runs (spin-polarised, cell with vacuum): from 52 s (32 atoms, 64 k-points, 4 steps) to 13 min (96 atoms, 40 k-points, 3 steps) on 16 vCPUs (Intel Xeon), summing to 40 min.", "r²SCAN single point, 16 runs (spin-polarised): from 27 s (48 atoms, 8 k-points, cell with vacuum) to 13 min (96 atoms, 60 k-points, cell with vacuum) on 16 vCPUs, summing to 56 min.", "r²SCAN single point, 2 runs (16 atoms, spin-polarised): 12 s (144 k-points) and 42 s (192 k-points) on 4 vCPUs (AMD EPYC).", "r²SCAN single point with band energies, 3 runs (bands at 22 k-points, spin-polarised, cell with vacuum): from 2.8 min (80 atoms, 24 k-points) to 13 min (96 atoms, 84 k-points) on 16 vCPUs, summing to 29 min.", "r²SCAN single point with band energies, 2 runs (16 atoms, bands at 1 k-point, spin-polarised): 7 s (48 k-points) and 13 s (144 k-points) on 4 vCPUs (AMD EPYC).", "HSE06 single point with band energies (16 atoms, 48 k-points, bands at 3 k-points, spin-polarised): 51 s on 16 vCPUs (Intel Xeon).", "HSE06 single point, 4 runs (spin-polarised, cell with vacuum): from 12 min (32 atoms, 25 k-points) to 27 min (64 atoms, 15 k-points) on 16 vCPUs (Intel Xeon), summing to 66 min.", "r²SCAN single point (48 atoms, 36 k-points, spin-polarised, cell with vacuum): 13 min on 16 vCPUs (Intel Xeon).", "r²SCAN relaxation in a fixed cell (32 atoms, 25 k-points, spin-polarised, cell with vacuum, 5 steps): 6.6 min on 16 vCPUs (Intel Xeon).", "Together these used 59 vCPU-hours.", "These runs were for 4 cuts of its faces together."]}}